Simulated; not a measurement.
{"formula": "ZnMoF5", "space_group": "C2/c", "property": "surface energy and band edges", "of": {"face": "(1 1 -1)", "termination": "half a plane of Mo, with F at 0.22 Å beneath it as cut"}, "method": {"name": "r²SCAN+U (U = 2.7 eV on Mo) on a slab", "program": "dft"}, "notes": ["The cut leaves half of one plane on each side, and a face that ends in a whole plane can have very different values.", "The cut breaks 7.3 Mo–F (2.05 to 2.09 Å) and 4.9 Zn–F (2.30 Å) bonds per nm², besides 4.9 Zn–F (2.64 Å) contacts, for the two new faces together.", "With a U, the d or f electrons at a face may have several states, and no other was sought.", "The slab is bare and stoichiometric. A learned potential (PET-OMat) chose its cut and starting positions, from which r²SCAN+U relaxed it, with its middle held.", "The remaining notes are on the crystal's structure and ground state.", "The gap in r²SCAN+U may be too narrow, but a U on Mo or W can also open a gap in a crystal that is really a metal.", "r²SCAN+U can choose the wrong magnetic order, or give one to a crystal that really has none."], "caution": "Some of these results are doubtful; see the notes after them.", "values": {"surface_energy_J_per_m2": null, "ionisation_energy_eV": null, "electron_affinity_eV": null}, "structure": {"cell": {"a": 8.568, "b": 6.447, "c": 7.668, "beta": 115.16}, "sites": [["Zn", "4e", 0, 0.5156, 0.25], ["Mo", "4a", 0, 0, 0], ["F", "4e", 0, 0.8724, 0.25], ["F", "8f", 0.0311, 0.308, 0.455], ["F", "8f", 0.2424, 0.4383, 0.8503]], "relaxed_in": "r²SCAN+U (U = 2.7 eV on Mo)", "starting_structure": "a calculated one from the Alexandria database", "slab": {"atoms": 84, "thickness_A": 14.0, "surface_cell": {"a": 7.72, "b": 10.72, "gamma": 98.3}}}, "ground_state": {"method": "r²SCAN+U", "program": "dft", "energy_above_hull_meV_per_atom": 64, "magnetic_order": "antiferromagnetic", "kind_of_order_is_decided_in_this_method": false}, "notes_on_the_results": {"notes": ["More than 3.5 Å below the face, neighbouring atoms move 0.5 Å against each other as the slab relaxes, so it may no longer be a piece of this crystal. So its figures are unreliable, and none is given as a value.", "The remaining notes are on the crystal's structure and ground state.", "The crystal's relaxation moved far from the starting structure.", "The magnetic order is undecided, since the lowest states are too close to rank with confidence.", "The gap depends on the order: in r²SCAN+U and on the same k-points, another state, with a net moment of 3.0 μB per formula unit, has a gap that is 0.32 eV narrower."], "on_the_method": {"known_error": "None applies, since it gives no value."}}, "run_times": {"this_property": ["The learned potential PET-OMat, first guess at the structure, which DFT may not use (14 atoms): 10 s on 4 vCPUs (AMD EPYC).", "The learned potential PET-OMat, screening and relaxations of candidate slabs, 4 runs: from 2.9 min (at most 96 atoms, 1 face) to 11 min (at most 96 atoms, 15 faces) on 16 vCPUs, summing to 20 min.", "r²SCAN+U relaxation in a fixed cell, 6 runs (spin-polarised, cell with vacuum): from 60 s (42 atoms, 9 k-points, 12 steps) to 4.8 min (84 atoms, 6 k-points, 13 steps) on 16 vCPUs (AMD EPYC), summing to 16 min.", "r²SCAN+U single point, 16 runs (spin-polarised): from 8 s (14 atoms, 60 k-points) to 28 min (70 atoms, 77 k-points, cell with vacuum) on 16 vCPUs (AMD EPYC), summing to 49 min.", "r²SCAN+U single point with band energies, 2 runs (12 k-points, spin-polarised, cell with vacuum): 2.0 min (70 atoms, bands at 29 k-points) and 4.3 min (84 atoms, bands at 20 k-points) on 16 vCPUs (AMD EPYC).", "r²SCAN+U single point with band energies (14 atoms, 45 k-points, bands at 1 k-point, spin-polarised): 19 s on 4 vCPUs (AMD EPYC).", "HSE06 single point with band energies (14 atoms, 45 k-points, bands at 2 k-points, spin-polarised): 32 s on 16 vCPUs (AMD EPYC).", "PBEsol+U single point (14 atoms, 16 k-points, spin-polarised): 8 s on 4 vCPUs (AMD EPYC).", "HSE06 single point (14 atoms, 45 k-points, spin-polarised): 2.5 min on 16 vCPUs (AMD EPYC).", "HSE06 single point (56 atoms, 4 k-points, spin-polarised, cell with vacuum): 2.2 min on 16 vCPUs (AMD EPYC).", "Together these used 26 vCPU-hours.", "These runs were for 6 cuts of its faces together."]}}